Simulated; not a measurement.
{"step": "Mo(C2H4)Cl3* → MoCl3* + C2H4*", "face": "Mo(110)", "about": "Part of a network of reactions for the thermal atomic layer deposition of Mo on itself. The slab was cut from the crystal at rev-vdW-DF2's lattice (a = 3.149 Å), and is 6.7 Å thick, with its lowest 50% of atoms held. In rev-vdW-DF2's tests of this slab with Cl, CO and an adatom, a finer k-mesh than the energies' moved an energy of adsorption by up to 0.03 eV (1.5%), a wider cell (where the site was the same) by 0.02 eV (0.8%), and more held layers by 0.02 eV (0.9%), where the percentages are of those energies' mean size. ", "method": "Plane-wave PAW DFT in our DFT code. rev-vdW-DF2 made the structures and vibrations, from starts that learned potentials proposed, and r²SCAN+rVV10, optB88-vdW and RPBE are single points on those structures. optB88-vdW is close kin to rev-vdW-DF2, so their agreement shows little, and RPBE has no dispersion, so it binds large fragments too weakly. A star marks what is adsorbed. Each fragment is alone in its cell on a clean face, where a film that grows is crowded and rough. Energies are electronic, with no zero-point energy unless they say so. The slab is Mo64, with its lowest 32 atoms held, in a cell of 1.12 nm² by 22.5 Å, with a dipole correction. Its k-mesh is 2×2 shifted for structures and 3×3 for energies, which are extrapolated from a Gaussian smearing of 0.2 eV. Each energy had a search for lower electronic states. rev-vdW-DF2's also tested for a magnet, and the other methods have spin only where it found one. Wavenumbers are with the slab held still, so by the reduced mass the stretch of a bond to one of its atoms is too low, by up to about half where that atom is much the lighter. Reactants and products are each at their lowest found, and apart, from runs that aren't among those timed here. Atoms count as bonded within 1.22 times the sum of their covalent radii plus 0.1 Å, and hollows of different stacking aren't told apart.", "search": "The learned potential PET-MAD began 64 scans, and refined the lowest, which it also tried at 24 other places. Another learned potential climbed from 32 copies of the lowest tops. DFT tried 2 of the lowest paths, and a lower one may exist. Moves between sites and conformers are taken to be faster than the step. One calculator jumped between all these structures, which is the likely cause of any warning on its trajectory's energy.", "known_errors": ["Against 15 barriers of small molecules on Ru, Rh, Ir and NiAl, derived from measurements (three are those of functionals that match molecular beams, one of them RPBE), the mean absolute error was 0.41 eV (46% of the mean size) in rev-vdW-DF2, 0.50 (55%) in r²SCAN+rVV10, 0.35 (39%) in optB88-vdW and 0.16 (18%) in RPBE. On average rev-vdW-DF2 put the 7 from the gas 0.56 eV (77%) too low, the 5 splittings on the surface 0.29 eV (31%) too low and the 3 recombinations 0.28 eV (22%) too high. In rev-vdW-DF2, 29 differences between them of over 0.2 eV (0.87 on average) were 58% off, and 86% had the right sign. So rev-vdW-DF2 missed our pass mark (0.2 eV and 25%, with differences under 50% off and 85% right in sign). RPBE met it. Trends between faces are barely tested. No measured case had a halogen, a precursor or a large ligand, or was on Mo or a silicide.", "In all 26 whole reactions that were checked against tabulated enthalpies (of metal halides, carbonyls and RuO₄), all four methods put the way from the gaseous precursor to the film too far uphill, by a mean 1.6 to 1.9 eV a molecule (47% to 57% of the mean size). Their spread doesn't show this error, and how it's shared among the steps is unknown.", "A random 162 steps were searched again on PET-MAD alone, about three times as hard and from another seed. In rev-vdW-DF2 its top was over 0.1 eV lower (about 14% of a typical barrier) in 24, and that much higher in 11. Only 10 of the lower ones were converged saddles that lead to the products, and those were at most 0.5 eV lower.", "As a test of the program alone, VASP made r²SCAN+rVV10 single points on the same structures for 1099 steps of smaller fragments without spin. Its barriers differed from our DFT code's by a mean 0.004 eV (0.6% of their mean size), and by at most 0.03."], "outcome": "The top is a saddle that was converged on DFT's forces, with a negative curvature along its mode. DFT relaxations from its two sides gave the structures before and after it. Those could stop at 0.05 eV/Å, so either may be a shelf and no true minimum.", "top_above_the_reactants_eV": {"rev-vdW-DF2": 0.61, "r²SCAN+rVV10": 0.58, "optB88-vdW": 0.56, "RPBE": 0.5, "range": "0.11 eV, 20% of their mean size (0.05 eV without RPBE)"}, "reaction_energy_eV": {"rev-vdW-DF2": 0.52, "r²SCAN+rVV10": 0.49, "optB88-vdW": 0.5, "RPBE": 0.23, "range": "0.29 eV, 67% of their mean size (0.03 eV without RPBE)", "signs": "agree"}, "rates": {"about": "By transition-state theory, at kT/h over the highest in free energy of the top and the two sides, with no tunnelling, diffusion or count of equivalent paths. Where two fragments meet, a constant is per site, and is to be multiplied by both coverages. The adsorbate's atoms vibrate harmonically on a rigid slab, with imaginary modes and those under 50 cm⁻¹ raised to that, which understates the entropy of what is loosely bound.", "°C": [200, 300, 400], "forward": {"rev-vdW-DF2_zero_point_change_to_the_top_eV": -0.01, "rev-vdW-DF2_prefactor_over_the_top_at_300_°C_per_s": "9.2e+12", "log10_rate_constant_per_s": {"rev-vdW-DF2": [6.6, 7.7, 8.5], "r²SCAN+rVV10": [6.9, 8.0, 8.7], "optB88-vdW": [7.1, 8.2, 8.9], "RPBE": [7.7, 8.7, 9.3], "range": [1.1, 1.0, 0.8], "range_without_RPBE": [0.5, 0.5, 0.4]}}, "backward": {"rev-vdW-DF2_zero_point_change_to_the_top_eV": -0.01, "rev-vdW-DF2_prefactor_over_the_top_at_300_°C_per_s": "4.4e+12", "log10_rate_constant_per_s": {"rev-vdW-DF2": [11.8, 12.0, 12.1], "r²SCAN+rVV10": [11.8, 12.0, 12.1], "optB88-vdW": [12.1, 12.2, 12.3], "RPBE": [9.9, 10.4, 10.7], "range": [2.2, 1.8, 1.6], "range_without_RPBE": [0.3, 0.2, 0.2]}}}, "in_rev-vdW-DF2": {"apart": {"Mo(C2H4)Cl3*": "Mo to 4 Mo; C to 1 Mo; C to 3 Mo; H to 1 Mo; Cl to 2 Mo (×2); Cl to 1 Mo", "MoCl3*": "Mo to 3 Mo; Cl to 2 Mo (×2)", "C2H4*": "C to 2 Mo; H to 1 Mo (×2); C to 3 Mo"}, "along_the_path": {"before": {"eV_against_the_top_on_the_structures_mesh": -0.32, "parting_Mo1–C2_Å": 2.41, "bonded": "Mo to 4 Mo; C to 1 Mo; C to 3 Mo; H to 1 Mo; Cl to 1 Mo; Cl to 3 Mo (×2)"}, "top": {"eV_against_the_top_on_the_structures_mesh": 0.0, "parting_Mo1–C2_Å": 3.25, "bonded": "Mo to 4 Mo; C to 1 Mo; C to 3 Mo; H to 1 Mo (×2); Cl to 1 Mo; Cl to 3 Mo; Cl to 2 Mo"}, "after": {"eV_against_the_top_on_the_structures_mesh": -0.87, "parting_Mo1–C2_Å": 4.9, "bonded": "Mo to 3 Mo; C to 2 Mo; H to 1 Mo (×2); C to 3 Mo; Cl to 3 Mo (×2); Cl to 2 Mo"}}, "at_the_top": {"bonds_to_the_slab_Å": {"Mo1–Mo(s)": [2.41, 2.47, 2.9, 3.46], "C2–Mo(s)": [2.22], "C5–Mo(s)": [2.32, 2.34, 2.41], "H6–Mo(s)": [2.11], "H7–Mo(s)": [2.11], "Cl8–Mo(s)": [2.51], "Cl9–Mo(s)": [2.54, 2.76, 2.79], "Cl10–Mo(s)": [2.59, 2.66]}, "own_bonds_Å": {"C2–C5": 1.49, "C5–H6": 1.14, "C5–H7": 1.14, "Mo1–Cl8": 2.45, "Mo1–Cl9": 2.61, "Mo1–Cl10": 2.58}, "bader_charge_e": -1.89, "bader_charges_e": {"Mo1": 0.63, "C2": -0.27, "C5": -0.45, "Cl8": -0.58, "Cl9": -0.62, "Cl10": -0.61}, "work_function_eV": {"clean": 4.84, "with_it": 4.34}, "d_band_centre_of_the_bonded_atoms_when_clean_eV": -0.21, "largest_move_of_a_slab_atom_Å": 0.21, "wavenumbers_cm-1": "58i 53 64 83 122 133 147 175 177 194 208 226 243 269 296 366 412 540 673 843 938 1027 1107 1171 1246 1371 2480 2530 2934 3037", "structure_Å": "Mo1 0.00 0.00 1.97; C2 -0.91 -3.09 2.39; H3 -1.17 -2.26 3.06; H4 -0.15 -3.75 2.84; C5 -2.07 -3.76 1.75; H6 -2.19 -4.86 2.07; H7 -3.04 -3.24 2.04; Cl8 0.25 2.35 2.64; Cl9 -2.57 0.40 2.13; Cl10 2.55 -0.18 2.26; Mo(s) -1.44 -0.41 0.01; Mo(s) -0.55 -2.93 0.21; Mo(s) 1.32 -0.41 0.00; Mo(s) 0.39 2.21 0.14; Mo(s) -2.28 -5.47 0.06; Mo(s) -3.35 -2.90 -0.01; Mo(s) -4.24 -0.32 0.05; Mo(s) -2.45 2.23 0.03; Mo(s) 4.05 -0.40 0.08"}}, "notes": ["Past the top further bonds part, to give MoCl2* + C2H4* + Cl*, so the path doesn't end at the equation's products, and any backward rate follows only from detailed balance."], "run_times": ["a search for a fragment's poses with the learned potential PET-MAD (74 atoms): 621 s on 16 vCPUs (Intel Xeon).", "a search for a step's saddles with the learned potential PET-MAD (74 atoms): 2,875 s on 16 vCPUs (Intel Xeon).", "rev-vdW-DF2 search for a saddle and its ends in our DFT code, with the learned potential PET-MAD choosing the steps, 2 runs (74 atoms): 414 to 2,567 s each on 16 vCPUs (Intel Xeon).", "rev-vdW-DF2 relaxation of a slab in our DFT code (64 atoms): 29 s on 16 vCPUs (AMD EPYC).", "rev-vdW-DF2 single point on a slab in our DFT code, with a search for lower electronic states, 3 runs (64 to 74 atoms): 19 to 337 s each on 16 vCPUs (AMD EPYC).", "r²SCAN+rVV10 single point on a slab in our DFT code, with a search for lower electronic states, 2 runs (64 to 74 atoms): 123 to 638 s each on 16 vCPUs (AMD EPYC, Intel Xeon).", "optB88-vdW single point on a slab in our DFT code, with a search for lower electronic states, 2 runs (64 to 74 atoms): 37 to 60 s each on 16 vCPUs (AMD EPYC).", "RPBE single point on a slab in our DFT code, with a search for lower electronic states, 2 runs (64 to 74 atoms): 32 to 33 s each on 16 vCPUs (AMD EPYC).", "searches for saddles and their ends with a learned potential, and not DFT (74 atoms): 14 s on one shared H100.", "rev-vdW-DF2 force constants of an adsorbate by finite differences in our DFT code, 2 runs (74 atoms): 459 to 1,277 s each on 16 vCPUs (AMD EPYC, Intel Xeon)."]}